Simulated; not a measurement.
{"formula": "Rb4HgAs2", "space_group": "R-3m", "property": "refractive index and optical absorption", "method": {"name": "r²SCAN+rVV10 by independent particles, moved to HSE06's gap, without excitons, local fields, phonons or spin–orbit coupling", "program": "dft", "known_error": "In our tests on 54 crystals with direct gaps over 1.2 eV, it missed the refractive index measured below the gap by 3% on average, while Abbe numbers were about a quarter too high, and absorption near the edge was often only half the measured."}, "notes": ["If p, d or f levels of Hg form a band edge, spin–orbit coupling mixes them, which can brighten a weak or forbidden transition, though not one that parity forbids, and can shrink the spread between polarisations.", "The onsets share the error of HSE06's gap. In our tests on 150 semiconductors to which it gave 1 to 4 eV, HSE06 missed the measured gap by 0.3 eV on average, and was up to about 1 eV too narrow in ionic ones.", "The remaining notes are on the crystal's structure and ground state.", "Without spin–orbit coupling, a narrow gap in r²SCAN+rVV10 of a compound of Sb, Te, Hg or Tl can be too wide as well as too narrow."], "caution": "Some of these results are doubtful; see the notes after them.", "structure": {"cell": {"a": 5.954, "c": 28.411}, "sites": [["Rb", "6c", 0, 0, 0.2074], ["Rb", "6c", 0, 0, 0.384], ["Hg", "3a", 0, 0, 0], ["As", "6c", 0, 0, 0.0874]], "relaxed_in": "r²SCAN+rVV10", "starting_structure": "a calculated one, made by putting other elements into a structure from the Materials Project or the Crystallography Open Database and relaxing it with the learned potential PET-OMat"}, "values": {"refractive_index_at_long_wavelengths": 2.34, "electronic_permittivity": 5.46, "refractive_index_at_589_nm": 2.96, "refractive_index_at_589_nm_by_polarisation": {"across c": 2.55, "along c": 3.66}, "birefringence_at_long_wavelengths": 0.649, "birefringence_at_589_nm": 1.108, "abbe_number": null, "onset_of_direct_absorption_at_1_per_μm_eV": 2.04, "onset_above_band_gap_eV": 0.78, "onset_of_direct_absorption_at_10_per_μm_eV": 2.47, "direct_absorption_at_589_nm_per_μm": 1.5, "efficiency_of_an_ideal_solar_cell_0.5_μm_thick_by_direct_absorption_percent": 15.4}, "ground_state": {"method": "r²SCAN+rVV10", "program": "dft", "energy_above_hull_meV_per_atom": 0, "magnetic_order": "none"}, "notes_on_the_results": {"notes": ["Every transition is moved up by 0.37 eV, which makes the least direct gap 1.40 eV, as in HSE06. The band gap in HSE06 is 1.25 eV, and without phonons nothing is absorbed between the two.", "The transition across r²SCAN+rVV10's least direct gap, at Γ, is forbidden or nearly so: its Kane energy 2|p|²/m is under 0.01 eV. The first transition at that point whose mean Kane energy is 1 eV or more lies 0.72 eV higher.", "Direct absorption that is under 1 per μm, but can still matter in a thick piece, begins at the least direct gap of 1.40 eV.", "Some polarisation reaches 1 per μm at 1.99 eV, and at 2.20 eV all of them do, a spread of 0.21 eV. By axis, it is first reached at 1.99 eV across c and 2.20 eV along c.", "Up to 8 eV, the mean ε₂, smoothed by 0.1 eV, has peaks of 9.0 at 2.7 eV, 7.2 at 4.4 eV, 3.7 at 6.2 eV and 3.1 at 7.0 eV.", "Light of 589 nm lies above the direct gap, so the index there is the real part of a complex one, which we haven't tested and which can change fast with the wavelength. The mean index rises by 0.8078 from 656 to 486 nm, for an Abbe number of 2.4, which doesn't count, since the crystal absorbs at or near those wavelengths.", "Sunlight (AM1.5G) offers 37.3 mA/cm² above the band gap of 1.25 eV, of which a film 500 nm thick on a mirror, with no reflection at its front, absorbs 17.8 by direct transitions. With only the radiative loss of a perfect absorber with that gap, a film's efficiency would be 15.4%.", "Spin–orbit coupling, which is left out, narrows the least direct gap by 0.09 eV, and may move the onsets by as much."]}, "run_times": {"this_property": ["HSE06 single point with band energies (7 atoms, 64 k-points, bands at 2 k-points): 27 s on 16 vCPUs (AMD EPYC).", "r²SCAN+rVV10 single point with independent-particle optics (7 atoms, 108 k-points, 92 bands, k·p interpolation between the k-points): 29 s on 4 vCPUs (AMD EPYC).", "r²SCAN+rVV10 single point with independent-particle optics (7 atoms, 108 k-points, 1 k-point for the optics, 14 empty bands): 18 s on 4 vCPUs (AMD EPYC).", "Together these used 10 vCPU-minutes."]}}